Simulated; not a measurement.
{"formula": "Y3PdAu2", "space_group": "P4/mmm", "property": "Bader charges", "method": {"name": "r²SCAN, with Bader's analysis of the density", "program": "our DFT code", "known_error": "In our tests on over 100 crystals, our DFT code's and VASP's mean charges of an element differed by 0.01 e in the median, and by about 0.3 e at most, in perchlorates, where our DFT code's match a calculation with all the electrons."}, "notes": ["A Bader charge is not an oxidation state: in a salt it's usually smaller, and in an alloy it also counts how the atoms share the space.", "Our own script averages the atoms' charges, and gives any maximum of the density on a bond between two like atoms of a non-metal or metalloid to those atoms.", "Electrons between the atoms, as in an electride, count as an atom's unless the density has a maximum there.", "The values leave out spin–orbit coupling."], "structure": {"cell": {"a": 3.555, "c": 10.686}, "sites": [["Y", "1a", 0, 0, 0], ["Y", "2g", 0, 0, 0.3382], ["Pd", "1d", 0.5, 0.5, 0.5], ["Au", "2h", 0.5, 0.5, 0.1699]], "relaxed_in": "r²SCAN", "starting_structure": "a calculated one from the Alexandria database"}, "values": {"mean_charges_e": {"Y": 1.71, "Pd": -1.68, "Au": -1.72}, "mean_basin_volumes_Å3": {"Y": 15.6, "Pd": 28.0, "Au": 30.1}}, "ground_state": {"method": "r²SCAN", "program": "our DFT code", "energy_above_hull_meV_per_atom": 45, "magnetic_order": "none"}, "run_times": {"this_property": ["Our DFT code, r²SCAN single point with Bader charges (6 atoms, 726 k-points): 13 s on 4 vCPUs (AMD EPYC)."]}}